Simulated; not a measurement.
{"formula": "Ba3Si2B6O16", "space_group": "P-1", "property": "Seebeck coefficient against doping and temperature", "of": {"carriers": "holes"}, "method": {"name": "Boltzmann equation at a constant relaxation time, on r²SCAN's bands with spin–orbit coupling", "program": "The DFT code and BoltzTraP2 26.3.1", "known_error": "In our only tests with gaps over 1 eV in r²SCAN, on three oxides and TiCoSb, whose gaps reach 2.2 eV, it fell short of all 14 measured coefficients, typically by a third. Our checks add no k-points between the lines that a note describes, so a value can occasionally be off by several times what they show, above all where many bands cross near an edge, as in a supercell."}, "notes": ["Each mass is that of one parabolic band with as many holes and the same conductivity or Seebeck coefficient.", "The values without an axis are for grains of all orientations side by side. In so low a symmetry the axes are the conductivity's principal ones, which are found anew at each doping and temperature.", "While one sign of carrier conducts, the coefficient depends on how the relaxation time changes with energy, and not on its length. The second set of values has scattering in proportion to the density of states, which in doped crystals missed measurements by more, nearly always falling short, and sometimes had the wrong sign.", "Doping only moves the Fermi level in the static crystal's bands, which is crude at 10²¹ per cm³. Phonon drag and polarons are left out, and whether the crystal can be so doped or so heated isn't calculated.", "The remaining notes are on the crystal's structure and ground state.", "The gap in r²SCAN is typically 20 to 30% too narrow, by our tests."], "caution": "Some of these results are doubtful; see the notes after them.", "values": {"net_doping_per_cm3": [1e+18, 1e+19, 1e+20, 1e+21], "seebeck_coefficient_microvolt_per_K": {"300 K": [765, 567, 369, 177], "600 K": [814, 616, 417, 218], "900 K": [828, 630, 431, 229]}, "seebeck_coefficient_with_scattering_by_density_of_states_microvolt_per_K": {"300 K": [718, 519, 324, 152], "600 K": [813, 615, 417, 224], "900 K": [838, 640, 442, 242]}, "seebeck_coefficient_by_axis_microvolt_per_K": {"best conducting": {"300 K": [756, 558, 360, 168], "600 K": [809, 610, 412, 213], "900 K": [824, 626, 427, 226]}, "second": {"300 K": [764, 566, 368, 174], "600 K": [812, 614, 415, 217], "900 K": [832, 634, 435, 235]}, "third": {"300 K": [803, 605, 407, 213], "600 K": [834, 636, 436, 232], "900 K": [834, 635, 436, 232]}}, "conductivity_over_relaxation_time_1e18_per_ohm_m_s": {"300 K": [0.0024, 0.024, 0.23, 2.0], "600 K": [0.0016, 0.016, 0.16, 1.5], "900 K": [0.0013, 0.013, 0.13, 1.2]}, "conductivity_over_relaxation_time_by_axis_1e18_per_ohm_m_s": {"best conducting": {"300 K": [0.0043, 0.043, 0.42, 3.6], "600 K": [0.0027, 0.027, 0.27, 2.5], "900 K": [0.0021, 0.021, 0.21, 2.0]}, "second": {"300 K": [0.0018, 0.018, 0.18, 1.6], "600 K": [0.0012, 0.012, 0.12, 1.1], "900 K": [0.00096, 0.0096, 0.095, 0.91]}, "third": {"300 K": [0.001, 0.01, 0.1, 0.99], "600 K": [0.00091, 0.0091, 0.09, 0.88], "900 K": [0.00076, 0.0076, 0.076, 0.72]}}, "fermi_level_below_the_valence_band_top_eV": {"300 K": [-0.18, -0.12, -0.06, 0.01], "600 K": [-0.4, -0.28, -0.16, -0.04], "900 K": [-0.64, -0.46, -0.28, -0.09]}, "conductivity_mass_in_electron_masses": {"300 K": [12, 12, 12, 14], "600 K": [18, 18, 18, 19], "900 K": [22, 22, 22, 23]}, "seebeck_mass_in_electron_masses": {"300 K": [8.2, 8.2, 8.2, 7.8], "600 K": [6.0, 6.0, 6.0, 5.6], "900 K": [4.5, 4.5, 4.4, 4.1]}, "highest_power_factor_over_relaxation_time_1e10_W_per_m_K2_s": {"300 K": 6.4, "600 K": 7.1, "900 K": 6.3}, "doping_at_that_power_factor_per_cm3": {"300 K": 9e+20, "600 K": 1e+21, "900 K": 1e+21}, "seebeck_coefficient_at_that_power_factor_microvolt_per_K": {"300 K": 183, "600 K": 218, "900 K": 229}, "gap_of_these_bands_eV": 6.25}, "structure": {"cell": {"a": 5.032, "b": 7.572, "c": 8.547, "alpha": 77.17, "beta": 77.73, "gamma": 87.36}, "sites": [["Ba", "1a", 0, 0, 0], ["Ba", "2i", 0.1211, 0.5798, 0.7341], ["Si", "2i", 0.2589, 0.1738, 0.5595], ["B", "2i", 0.3167, 0.7597, 0.296], ["B", "2i", 0.469, 0.3047, 0.9755], ["B", "2i", 0.4787, 0.0916, 0.253], ["O", "2i", 0.0287, 0.7267, 0.3888], ["O", "2i", 0.2003, 0.3242, 0.9943], ["O", "2i", 0.2786, 0.972, 0.6724], ["O", "2i", 0.2847, 0.1783, 0.3665], ["O", "2i", 0.3551, 0.6391, 0.1784], ["O", "2i", 0.3655, 0.9451, 0.2048], ["O", "2i", 0.4041, 0.7715, 0.8954], ["O", "2i", 0.4987, 0.7057, 0.4147]], "relaxed_in": "r²SCAN", "starting_structure": "a measured one from the Crystallography Open Database"}, "ground_state": {"method": "r²SCAN", "program": "dft", "energy_above_hull_meV_per_atom": 0, "magnetic_order": "none"}, "notes_on_the_results": {"notes": ["The holes are so heavy that they may hop rather than move in bands, which the calculation assumes.", "The bands have a gap of 6.25 eV, against a gap of 6.25 eV without spin–orbit coupling.", "Within 0.3 eV of their top, the valence bands have maxima at the zone-boundary point k = (0, 0, 0.5) (one valley) and at the zone-boundary point k = (0.5, −0.5, 0) (one valley, 0.07 eV lower). Here k is in the reciprocal axes of the conventional cell. Valleys with a barrier of under 15 meV between them count as one. Where two bands cross, the interpolation can make the crossing look like a valley.", "The sums count the calculated bands' states within 1.2 eV of the band edges, with BoltzTraP2's limit on the Fermi function's argument (fd._FD_XMAX) set to 60. For the second set, our script finds the mean squared velocity at each energy in bins of 0.005 meV, on up to eight randomly shifted k-meshes.", "BoltzTraP2 interpolated the bands from 1,170 k-points that symmetry leaves distinct, and misses further points near the edges by about 1 meV. The crystal's lattice planes lie up to 8.2 Å apart, so each k-point near a band edge was put on a line of 16 across the zone, at right angles to those planes. As a check, the sums were repeated with lines of half as many, and with a Fourier series that is smoother from one line to the next, each time with other random shifts. That changes the given tables of Seebeck coefficients and conductivities by 1% or less, with a coefficient's size taken as at least 86 μV/K and at most 500.", "The highest power factor is sought among the dopings of 10¹⁷ to 10²¹ per cm³ that give the coefficient the carriers' own sign, and leave the Fermi level within 0.5 eV of the gap. At 600 and 900 K it is still rising at one of those limits."]}, "run_times": {"this_property": ["r²SCAN+SOC single point with band energies, 2 runs (27 atoms, 36 k-points): 4 s (bands at 71 k-points) and 4 s (bands at 93 k-points) on one H100 GPU.", "r²SCAN+SOC single point with band energies, 6 runs (27 atoms, 36 k-points): from 25 s (bands at 20 k-points) to 4.7 min (bands at 207 k-points) on 16 vCPUs (Intel Xeon), summing to 17 min.", "BoltzTraP2, band interpolation and Boltzmann transport, 3 runs (27 atoms, 16 bands): from 24 s (1,170 irreducible k-points) to 34 s (586 irreducible k-points) on 4 vCPUs (AMD EPYC), summing to 88 s.", "BoltzTraP2, band interpolation and search for valleys (27 atoms, 16 bands, 144 irreducible k-points): 2 s on 4 vCPUs (Intel Xeon).", "Together these used 4.5 vCPU-hours and 9 s of an H100."]}}